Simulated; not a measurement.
{"formula": "TmIr", "space_group": "Pm-3m", "property": "plasma frequency and Fermi velocity", "method": {"name": "r²SCAN", "program": "Our DFT code and BoltzTraP2 26.3.1", "known_error": "In our tests on 28 metals, its plasma frequencies missed the measured ones by 13% in the median and were mostly too high, most of all in the magnets Fe and FeSn, at 1.7 and 2.6 times the measured."}, "notes": ["BoltzTraP2 interpolated the bands from 2870 irreducible k-points. The sums over the Fermi surface are at 300 K, without spin–orbit coupling. The plasma frequency is Drude's, unscreened. All electrons are taken to have one mean free path λ, which isn't calculated. Correlations that make electrons heavier are left out.", "These are the figures of the magnetic order that is given, and can change much with that order.", "The remaining notes are on the crystal's structure and ground state.", "Tm is calculated as trivalent, with its 4f electrons held in the core, so their moment and levels are left out. Its PAW file is pslibrary's, regenerated with an added f projector that was set by agreement with VASP.", "The ground state's values with spin–orbit coupling are our DFT code's without it, plus the changes that VASP finds in r²SCAN, since our DFT code can't add it with our PAW files that hold 4f electrons in the core."], "caution": "The crystal's structure or ground state is in some doubt; see the notes after the results.", "values": {"plasma_frequency_eV": 4.25, "rms_fermi_velocity_1e5_m_per_s": 5.91, "resistivity_times_mean_free_path_1e-16_ohm_m2": 18.1, "spin_polarisation_of_current_percent": 6}, "structure": {"cell": {"a": 3.353}, "sites": [["Tm", "1a", 0, 0, 0], ["Ir", "1b", 0.5, 0.5, 0.5]], "relaxed_in": "r²SCAN", "starting_structure": "a measured one from the Crystallography Open Database"}, "ground_state": {"method": "r²SCAN", "program": "our DFT code", "energy_above_hull_meV_per_atom": 0, "magnetic_order_without_4f_moments": "ferromagnetic", "kind_of_order_is_decided_in_this_method": false}, "notes_on_the_results": {"notes": ["The mean plasma frequency is 3.10 eV for the majority spin and 2.91 eV for the minority spin, which add in squares. In these sums the two spins have 0.25 and 0.13 states per eV and atom, with root-mean-square velocities of 5.31 and 6.91 × 10⁵ m/s. With one relaxation time, the current's spin polarisation is 6%, in favour of the majority spin.", "The remaining notes are on the crystal's structure and ground state.", "The magnetic order is undecided, since the lowest states are too close to rank with confidence. DFT often gives a metal weak moments, outside its 4f shells, that the real one lacks, so this one's may not be real."]}, "run_times": {"this_property": ["Our DFT code, r²SCAN single point with band energies, 8 runs (2 atoms, 5,488 k-points, spin-polarised): from 8 s (bands at 85 k-points) to 15 s (bands at 1,120 k-points) on 4 vCPUs (AMD EPYC), summing to 94 s.", "Our DFT code, r²SCAN single point with band energies, 2 runs (2 atoms, 5,488 k-points, bands at 1,435 k-points, spin-polarised): 7 to 10 s each on 16 vCPUs (AMD EPYC).", "BoltzTraP2, band interpolation and Boltzmann transport, 5 runs (2 atoms, 8 bands): from 12 s (85 irreducible k-points) to 2.3 min (2,870 irreducible k-points) on 4 vCPUs (AMD EPYC), summing to 3.5 min.", "Together these used 25 vCPU-minutes."]}}